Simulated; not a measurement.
{"formula": "ZnCoP2O7", "space_group": "P2_1/c", "property": "effective masses", "method": {"name": "r²SCAN+U without spin–orbit coupling or phonons, as the bare bands' conductivity masses, averaged over each edge's carriers at 300 K", "program": "The DFT code and BoltzTraP2 26.3.1"}, "notes": ["A carrier's mass is the harmonic mean over directions.", "The distance to the next band is the least at one k-point, among the states within 0.1 eV of the edge.", "The moments are held in their order, which a real crystal may have lost at 300 K. Another order, even of nearly the same energy, can halve or double a heavy mass.", "Values are capped at 50 mₑ. A heavier mass is only rough, and the interpolation's noise can make it far too light.", "These masses can depend strongly on the U, and with the same U two codes differed by a quarter in one of our tests. Real carriers in such a crystal may hop as small polarons, which are left out.", "Coordinates of k are in the reciprocal axes of the conventional cell.", "The remaining notes are on the crystal's structure and ground state.", "In our tests on oxides, the gap in r²SCAN with a U missed measured ones by 0.5 eV on average, and was about as often too wide as too narrow.", "r²SCAN+U can choose the wrong magnetic order, or give one to a crystal that really has none."], "caution": "Some of these results are doubtful; see the notes after them.", "values": {"electron_mass_mₑ": "over 50", "electron_masses_by_direction_mₑ": {"along b": "over 50", "at 6° from the normal to the bc plane": "over 50", "at 6° from c": "over 50"}, "electron_density_of_states_mass_mₑ": 26, "effective_density_of_conduction_states_at_300_K_per_cm3": 3.3e+21, "conduction_bottom_at": "zone-boundary point k = (0, 0, 0.5)", "distance_to_the_next_conduction_band_of_its_spin_eV": 0.08, "hole_mass_mₑ": 37, "hole_masses_by_direction_mₑ": {"at 9° from a": 25, "along b": 39, "at 9° from the normal to the ab plane": "over 50"}, "hole_density_of_states_mass_mₑ": 13, "effective_density_of_valence_states_at_300_K_per_cm3": 1.1e+21, "valence_top_at": "zone-boundary point k = (0.5, 0, 0)", "distance_to_the_next_valence_band_of_its_spin_eV": 0.09}, "structure": {"cell": {"a": 6.991, "b": 8.36, "c": 9.011, "beta": 113.16}, "sites": [["Zn", "4e", 0.1947, 0.058, 0.3161], ["Co", "4e", 0.2685, 0.0737, 0.8926], ["P", "4e", 0.0321, 0.7236, 0.9681], ["P", "4e", 0.4385, 0.7318, 0.258], ["O", "4e", 0.0179, 0.0899, 0.6566], ["O", "4e", 0.0543, 0.6135, 0.3997], ["O", "4e", 0.1237, 0.2317, 0.4515], ["O", "4e", 0.2493, 0.6692, 0.0999], ["O", "4e", 0.3803, 0.2398, 0.2965], ["O", "4e", 0.385, 0.61, 0.8097], ["O", "4e", 0.474, 0.5985, 0.3818]], "relaxed_in": "r²SCAN+U (U = 2.3 eV on Co)", "starting_structure": "a calculated one from the Materials Project"}, "ground_state": {"method": "r²SCAN+U", "program": "dft", "energy_above_hull_meV_per_atom": 0, "magnetic_order": "antiferromagnetic"}, "notes_on_the_results": {"notes": ["The conduction band comes within 0.02 eV of its bottom at the zone-boundary point k = (0.5, 0, 0) too.", "Electrons, whose edge lies at the zone-boundary point k = (0, 0, 0.5): 670 mₑ along b, 790 at 6° from the normal to the bc plane and 1500 at 6° from c, with a harmonic mean of 870. Their band comes within 0.02 eV of that edge at the zone-boundary point k = (0.5, 0, 0), where the gap counts as direct. Their density-of-states mass, with all bands and valleys, is 25.9 mₑ. At the edge's own wavevector, the next band of its spin lies 0.10 eV higher. Among the states within 0.1 eV of the edge, that vertical distance falls to about 0.08 eV.", "Holes, whose edge lies at the zone-boundary point k = (0.5, 0, 0): 25.1 mₑ at 9° from a, 39.2 along b and 63 at 9° from the normal to the ab plane, with a harmonic mean of 36.9. Their density-of-states mass, with all bands and valleys, is 12.7 mₑ. At the edge's own wavevector, the next band of its spin lies 0.16 eV lower. Among the states within 0.1 eV of the edge, that vertical distance falls to about 0.09 eV.", "The remaining notes are on the crystal's structure and ground state.", "Learned potentials relaxed some other structures of this formula and put them higher, and DFT didn't calculate them, so one may still be lower."], "on_the_method": {"known_error": "We have no test on magnets or on bands as narrow as its electrons' and holes', whose masses depend strongly on the functional and the U, and whose real carriers often hop as small polarons."}}, "run_times": {"this_property": ["r²SCAN+U single point with band energies, 6 runs (44 atoms, 72 k-points, spin-polarised): from 73 s (bands at 61 k-points) to 3.7 min (bands at 160 k-points) on 16 vCPUs (AMD EPYC), summing to 12 min.", "BoltzTraP2, band interpolation and Boltzmann transport (44 atoms, 14 bands, 68 irreducible k-points): 4 s on 4 vCPUs (AMD EPYC).", "Together these used 3.3 vCPU-hours."]}}